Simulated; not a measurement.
{"formula": "Ca3SiO4Br2", "space_group": "P-1", "property": "refractive index and optical absorption", "method": {"name": "r²SCAN by independent particles, moved to HSE06's gap, without excitons, local fields, phonons or spin–orbit coupling", "program": "dft", "known_error": "In our tests on 54 crystals with direct gaps over 1.2 eV, it missed the refractive index measured below the gap by 3% on average, while Abbe numbers were about a quarter too high, and absorption near the edge was often only half the measured."}, "notes": ["The remaining notes are on the crystal's structure and ground state.", "The gap in r²SCAN is typically 20 to 30% too narrow, by our tests."], "values": {"refractive_index_at_long_wavelengths": 1.78, "electronic_permittivity": 3.16, "refractive_index_at_589_nm": 1.8, "refractive_index_at_589_nm_by_polarisation": {"at 14° from c": 1.79, "along b": 1.8, "perpendicular to the bc plane": 1.82}, "birefringence_at_long_wavelengths": 0.02, "birefringence_at_589_nm": 0.021, "abbe_number": 42, "onset_of_direct_absorption_at_1_per_μm_eV": 6.0, "onset_above_band_gap_eV": 0.24, "onset_of_direct_absorption_at_10_per_μm_eV": 6.68, "direct_absorption_at_589_nm_per_μm": 0, "efficiency_of_an_ideal_solar_cell_0.5_μm_thick_by_direct_absorption_percent": 0.0}, "structure": {"cell": {"a": 5.962, "b": 7.598, "c": 8.407, "alpha": 103.02, "beta": 104.9, "gamma": 90.15}, "sites": [["Ca", "2i", 0.1231, 0.26, 0.0298], ["Ca", "2i", 0.3172, 0.9232, 0.7003], ["Ca", "2i", 0.321, 0.4252, 0.6988], ["Si", "2i", 0.3782, 0.746, 0.9876], ["O", "2i", 0.2145, 0.9142, 0.9665], ["O", "2i", 0.2169, 0.566, 0.9684], ["O", "2i", 0.3991, 0.2108, 0.8447], ["O", "2i", 0.4902, 0.7053, 0.8231], ["Br", "2i", 0.2055, 0.6011, 0.3963], ["Br", "2i", 0.2116, 0.0971, 0.3994]], "relaxed_in": "r²SCAN", "starting_structure": "a calculated one from the Materials Cloud three-dimensional crystals database, as copied in the data set Massive Atomic Diversity"}, "ground_state": {"method": "r²SCAN", "program": "dft", "energy_above_hull_meV_per_atom": 17, "magnetic_order": "none"}, "notes_on_the_results": {"notes": ["Every transition is moved up by 0.58 eV, which makes the least direct gap 5.75 eV, as in HSE06. That is also its band gap.", "The transition across r²SCAN's least direct gap, at Γ, is allowed: its Kane energy 2|p|²/m is 1.40 eV, as a mean over polarisations.", "Some polarisation reaches 1 per μm at 5.80 eV, and at 6.31 eV all of them do, a spread of 0.51 eV. The first polarisation lies along b and the last at 40° from a, 90° apart.", "Up to 13 eV, the mean ε₂, smoothed, has a peak of 5.8 at 8.5 eV.", "The onsets share the error of HSE06's gap. In our tests on crystals other than halides to which it gave 4 to 6 eV, HSE06 missed 14 measured band gaps by 0.4 eV on average, nearly always too narrow, and 28 edges of absorption by as much, either way.", "The remaining notes are on the crystal's structure and ground state.", "The crystal lies 17 meV per atom above another structure of this formula, one built by analogy with a form of Ca₃SiO₄Cl₂, in space group P2_1/c."]}, "run_times": {"this_property": ["HSE06 single point with band energies (20 atoms, 18 k-points, bands at 7 k-points): 40 s on 16 vCPUs (AMD EPYC).", "r²SCAN single point with independent-particle optics, 2 runs (20 atoms, 48 k-points): 14 s (1 k-point for the optics, 73 empty bands) and 3.9 min (101 empty bands) on 16 vCPUs (AMD EPYC).", "Together these used 76 vCPU-minutes."]}}